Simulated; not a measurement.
{"formula": "ScCrF6", "space_group": "Fm-3m", "property": "lattice thermal conductivity", "of": {"temperature_K": 300}, "method": {"name": "harmonic phonons by finite displacements in r²SCAN+U", "program": "Our DFT code for the forces and phonopy 4.13 for the interpolation, with our own scripts for the force constants and sums", "known_error": "In our tests of r²SCAN, 11 of 136 crystals with a measured structure had an imaginary mode, and in 7 crystals whose lowest mode was at 20i to 73i cm⁻¹, VASP's lay within 9 cm⁻¹ of it."}, "notes": ["Its magnetic state has less symmetry than its space group, as has any distortion that comes with it, which can split modes, and where it makes two kinds of one named point, the softer is listed.", "The remaining notes are on the crystal's structure and ground state.", "In our tests on five chlorides and bromides, the gap in r²SCAN with a U was up to 1.5 eV too narrow. We have tested no fluoride, whose gap may be several eV too narrow.", "r²SCAN+U can choose the wrong magnetic order, or give one to a crystal that really has none."], "caution": "Some of these results are doubtful; see the notes after them.", "structure": {"cell": {"a": 7.832}, "sites": [["Sc", "4a", 0, 0, 0], ["Cr", "4b", 0.5, 0.5, 0.5], ["F", "24e", 0.2567, 0, 0]], "relaxed_in": "r²SCAN+U (U = 1 eV on Cr)", "starting_structure": "a calculated one, made by putting other elements into a structure from the Materials Project or the Crystallography Open Database and relaxing it with the learned potential PET-OMat"}, "values": {"conductivity_W_per_m_K": null}, "ground_state": {"method": "r²SCAN+U", "program": "our DFT code", "energy_above_hull_meV_per_atom": 7, "magnetic_order": "antiferromagnetic"}, "notes_on_the_results": {"notes": ["No conductivity was calculated, since the Boltzmann equation needs every phonon to be real.", "There are imaginary modes at 3 of the 4 wavevectors that were calculated. The lowest calculated mode is 42i cm⁻¹ at Γ. It has 100% of its kinetic energy on F. F moves furthest. So the crystal would distort at 0 K, unless zero-point motion prevents it. Heat can make such a structure stable, which harmonic phonons can't show.", "The remaining notes are on the crystal's structure and ground state.", "The crystal lies 7 meV per atom above another structure of this formula, one from our own calculations in space group R-3."]}, "run_times": {"this_property": ["Our DFT code, r²SCAN+U single point, 13 runs (16 atoms, 32 k-points, spin-polarised): 11 to 36 s each on 4 vCPUs (AMD EPYC), summing to 4.7 min.", "Our DFT code, r²SCAN+U single point, 12 runs (32 atoms, 16 k-points, spin-polarised): 13 to 18 s each on 16 vCPUs (AMD EPYC), summing to 2.9 min.", "Our DFT code, PBEsol+U single point, 2 runs (16 atoms, spin-polarised): 5 s (36 k-points) and 12 s (150 k-points) on 4 vCPUs (AMD EPYC).", "Our DFT code, PBEsol+U relaxation (16 atoms, 36 k-points, spin-polarised, 5 steps): 14 s on 4 vCPUs (AMD EPYC).", "Our DFT code, PBEsol+U single point with band energies (16 atoms, 150 k-points, bands at 48 k-points, spin-polarised): 10 s on 16 vCPUs (AMD EPYC).", "Our DFT code, PBEsol+U single point with band energies (16 atoms, 150 k-points, bands at 20 k-points, spin-polarised): 19 s on 4 vCPUs (AMD EPYC).", "Our DFT code, PBEsol+U DFPT permittivity and Born charges with their ground state (16 atoms, 36 k-points, further k-points of its own for the field's response, spin-polarised): 12 s on 16 vCPUs (AMD EPYC).", "phonopy, phonon spectrum and thermal properties from given force constants (8 atoms): 3 s on 4 vCPUs (Intel Xeon).", "phonopy, phonon density of states from given force constants (8 atoms): 2 s on 4 vCPUs (Intel Xeon).", "Together these used 75 vCPU-minutes."]}}